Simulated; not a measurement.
{"formula": "NiSb2", "space_group": "Pnnm", "property": "surface energy and work function", "of": {"face": "(1 0 1)", "termination": "Sb, with Ni at 0.69 Å beneath it as cut"}, "method": {"name": "r²SCAN on a slab", "program": "dft", "known_error": "In our r²SCAN tests, work functions were 0.2 eV too low on average and up to 0.7 (37 faces of 16 crystals), and five elements' mean surface energies within 21% of measurement; compounds' are untested."}, "notes": ["The slab has no spin, so any moment that Ni would take up at the face is left out.", "The surface stress is rough: in our test on one face of a metal, it went from 0.8 to 1.9 N/m with the mesh and the thickness.", "The cut breaks 9.8 Ni–Sb (2.58 Å) bonds per nm², for the two new faces together.", "The slab is bare and stoichiometric. A learned potential (PET-OMat) chose its cut and starting positions, from which r²SCAN relaxed it. A reconstruction may have been missed, and no other thickness was tried.", "The values leave out spin–orbit coupling."], "structure": {"cell": {"a": 5.164, "b": 6.31, "c": 3.891}, "sites": [["Ni", "2a", 0, 0, 0], ["Sb", "4g", 0.2209, 0.3598, 0]], "relaxed_in": "r²SCAN", "starting_structure": "a measured one from the Crystallography Open Database", "slab": {"atoms": 30, "thickness_A": 15.5, "surface_cell": {"a": 6.31, "b": 6.47, "gamma": 90.0}}}, "values": {"surface_energy_J_per_m2": 0.62, "work_function_eV": 4.75, "tensile_surface_stress_averaged_over_directions_N_per_m": 0.1, "outer_atoms_move_out_from_slab_middle_A": {"Sb": -0.17}}, "ground_state": {"method": "r²SCAN", "program": "dft", "energy_above_hull_meV_per_atom": 0, "magnetic_order": "none"}, "run_times": {"this_property": ["The learned potential PET-OMat, first guess at the structure, which DFT may not use (6 atoms): 12 s on 4 vCPUs (AMD EPYC).", "The learned potential PET-OMat, screening and relaxations of candidate slabs, 3 runs (at most 112 atoms): from 25 s (1 face) to 2.2 min (14 faces) on 16 vCPUs, summing to 3.0 min.", "r²SCAN relaxation in a fixed cell, 3 runs (cell with vacuum): from 28 s (12 atoms, 70 k-points, 6 steps) to 82 s (30 atoms, 36 k-points, 9 steps) on 16 vCPUs (AMD EPYC), summing to 2.6 min.", "r²SCAN single point, 5 runs: from 11 s (6 atoms, 1,694 k-points) to 50 s (36 atoms, 64 k-points, cell with vacuum) on 16 vCPUs (AMD EPYC), summing to 2.3 min.", "r²SCAN single point (12 atoms, 154 k-points, cell with vacuum): 80 s on 4 vCPUs (AMD EPYC).", "Together these used 2.2 vCPU-hours.", "These runs were for 3 cuts of its faces together."]}}